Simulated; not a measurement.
{"formula": "S4I2O15", "space_group": "P1", "property": "spin–orbit splittings at the band edges", "method": {"name": "r²SCAN with spin–orbit coupling", "program": "dft", "known_error": "In our tests on 11 semiconductors with no atom heavier than tellurium, r²SCAN's split-off energies were typically 5% under the measured ones (in Carrier and Wei, arXiv:cond-mat/0403409), while its gaps are usually too narrow, and its spin splittings have had only one test against measurement (Sakano et al., arXiv:1205.3005)."}, "notes": ["The bands, and so the gap, were made self-consistent with spin–orbit coupling, with no atom moved.", "Coordinates of k are in the reciprocal axes of the conventional cell.", "The remaining notes are on the crystal's structure and ground state.", "The gap in r²SCAN+rVV10 is typically 20 to 30% too narrow, by our tests."], "structure": {"cell": {"a": 5.309, "b": 6.693, "c": 8.983, "alpha": 96.04, "beta": 94.38, "gamma": 109.51}, "sites": [["S", "1a", 0, 0, 0], ["S", "1a", 0.162, 0.5359, 0.6264], ["S", "1a", 0.5729, 0.0429, 0.402], ["S", "1a", 0.815, 0.558, 0.046], ["I", "1a", 0.2999, 0.0287, 0.7165], ["I", "1a", 0.4944, 0.5532, 0.3293], ["O", "1a", 0.0551, 0.0684, 0.1579], ["O", "1a", 0.0734, 0.5507, 0.0235], ["O", "1a", 0.1487, 0.5391, 0.4578], ["O", "1a", 0.2467, 0.9646, 0.9402], ["O", "1a", 0.2985, 0.3954, 0.6731], ["O", "1a", 0.3236, 0.0275, 0.4791], ["O", "1a", 0.3864, 0.7648, 0.696], ["O", "1a", 0.4686, 0.8293, 0.2814], ["O", "1a", 0.5711, 0.3879, -0.0082], ["O", "1a", 0.6168, 0.2099, 0.3071], ["O", "1a", 0.7731, 0.7573, 0.9732], ["O", "1a", 0.7922, 0.0402, 0.5029], ["O", "1a", 0.8282, 0.6293, 0.2189], ["O", "1a", 0.8826, 0.1057, 0.9005], ["O", "1a", 0.9072, 0.5212, 0.674]], "relaxed_in": "r²SCAN+rVV10", "starting_structure": "a calculated one from the Materials Project"}, "values": {"r²SCAN_gap_without_the_coupling_eV": 2.71, "r²SCAN_gap_with_the_coupling_eV": 2.71, "valence_top_at": "near k = (0.5, −0.04, 0)", "conduction_bottom_at": "near k = (−0.33, 0.5, 0.33)", "valence_spin_splitting_meV": 6, "valence_spin_splitting_coefficient_α_eV_Å": 0.08, "conduction_spin_splitting_meV": 13}, "ground_state": {"method": "r²SCAN+rVV10", "program": "dft", "energy_above_hull_meV_per_atom": 0, "magnetic_order": "none"}, "notes_on_the_results": {"notes": ["Without the coupling, neither edge is a threefold level that lies clear of the other bands, so no split-off energy is given.", "Spins at the valence edge: the band's two branches lie 5.8 meV apart. The edge lies 0.042 Å⁻¹ from the zone-boundary point k = (0.5, 0, 0), where time reversal makes them meet, and 1.0 meV higher than the band there. Near that point they part by 2αk, with a linear coefficient α of 0.08 eV Å roughly along [0 3 1], under 0.05 roughly along [2 0 1], and next to nothing at right angles to both. The spins mix Rashba's pattern with Dresselhaus's. Their component along any one axis makes up at most 79% of their squared length, with each direction of k weighted by its splitting squared. Rashba's pattern makes up 71% of the spins' squared length, with the same weights.", "Spins at the conduction edge: the band's two branches lie 13 meV apart, with their spins roughly along [3 −3 1]. The edge is a valley away from the k-points at which time reversal makes them meet, so it has no linear coefficient. Of such points the band comes nearest to the edge at the zone-boundary point k = (−0.5, 0.5, 0.5), 6.8 meV higher, near which its branches part by 2αk, with α of 0.22 eV Å roughly along [0 1 0] and next to nothing across it."]}, "run_times": {"this_property": ["r²SCAN single point (21 atoms, 40 k-points): 27 s on 4 vCPUs (AMD EPYC).", "r²SCAN single point (21 atoms, 140 k-points): 22 s on 16 vCPUs (AMD EPYC).", "r²SCAN single point with band energies, 2 runs (21 atoms, 40 k-points): 13 s (bands at 29 k-points) and 17 s (bands at 102 k-points) on 16 vCPUs (AMD EPYC).", "r²SCAN+SOC single point with band energies (21 atoms, 40 k-points, with a search for the band edges over many further k-points): 85 s on 16 vCPUs (AMD EPYC).", "Together these used 38 vCPU-minutes."]}}